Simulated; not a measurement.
{"formula": "FeGa3", "space_group": "P4_2/mnm", "property": "relaxed structure and ground state", "method": {"name": "revPBE", "program": "dft", "in_general": "The crystal is relaxed with density functional theory in a plane-wave PAW code, using revPBE, a GGA functional, with spin. DFT starts from a learned potential's guess (PET-MAD or PET-OMat) where that lies near the starting structure, and from the starting structure too where the guess goes far. A few collinear magnetic orders are tried wherever a moment survives, and the relaxation keeps the starting symmetry unless such an order lowers it. All this is at 0 K, for perfectly ordered crystals, without zero-point energy, spin–orbit coupling, a Hubbard U or long-range dispersion forces."}, "structure": {"cell": {"a": 6.305, "c": 6.62}, "sites": [["Fe", "4f", 0.1567, 0.1567, 0], ["Ga", "4c", 0, 0.5, 0], ["Ga", "8j", 0.3441, 0.3441, 0.2632]], "relaxed_in": "revPBE", "starting_structure": "a measured one from the Crystallography Open Database", "before_relaxation": {"space_group": "P4_2/mnm", "cell": {"a": 6.263, "c": 6.555}, "sites": [["Fe", "4f", 0.1563, 0.1563, 0], ["Ga", "4c", 0, 0.5, 0], ["Ga", "8j", 0.3444, 0.3444, 0.262]]}}, "values": {"volume_Å3_per_atom": 16.45, "density_g_per_cm3": 6.69, "formation_energy_eV_per_atom": -0.213, "band_gap_eV": 0.47, "least_direct_gap_eV": 0.67, "magnetic_order": "none"}, "measured": ["Measured at an unlisted temperature: a = 6.263 Å and c = 6.555 Å (Häussermann et al., Journal of Solid State Chemistry 165, 94, 2002; COD 1534868). The relaxed volume is 2.4% larger. In the measured cell, the relaxed fractional coordinates put every atom within 0.01 Å of its measured place."], "notes_on_the_results": {"notes": ["Relaxed FeGa₃: space group P4_2/mnm, 16 atoms in the primitive cell, 16.45 Å³ per atom, 6.69 g/cm³", "Neighbours: Fe has 8 Ga (2 at 2.38, 2 at 2.41 and 4 at 2.52 Å) and 1 Fe at 2.79 Å. Ga1 has 2 Fe at 2.38 Å (180° apart) and 8 Ga (4 at 2.85 and 4 at 2.95 Å). Ga2 has 3 Fe (1 at 2.41 and 2 at 2.52 Å) and 5 Ga (1 at 2.78, 2 at 2.85 and 2 at 2.95 Å).", "Formation energy: −0.213 eV per atom, from ferromagnetic bcc Fe (space group Im-3m) and α-Ga (space group Cmce).", "Magnetism: no moments survive from a start with parallel spins.", "Band gap (revPBE): 0.47 eV, indirect, from a point near k = (0.5, 0.44, 0.5) to a point near k = (0, 0, 0.39). The least direct gap is 0.67 eV, at a point near k = (0, 0, 0.37). Here k is in the reciprocal axes of the conventional cell."]}, "run_times": {"this_calculation": ["revPBE single point, 3 runs (16 atoms): from 10 s (150 k-points) to 31 s (36 k-points, spin-polarised) on 4 vCPUs (AMD EPYC), summing to 53 s.", "revPBE relaxation (16 atoms, 5×5×5 k-mesh, 5 steps): 38 s on 4 vCPUs (AMD EPYC).", "revPBE single point with band energies, 3 runs (16 atoms, 5×5×5 k-mesh): from 12 s (bands at 11 k-points) to 22 s (bands at 59 k-points) on 4 vCPUs (AMD EPYC), summing to 49 s.", "Together these used 9.3 vCPU-minutes."]}}